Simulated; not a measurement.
{"formula": "PtO", "space_group": "P4_2/mmc", "property": "optical response and colour of a metal", "method": {"name": "r²SCAN", "program": "dft", "known_error": "In our tests on 21 metals, its reflectance near 633 nm missed the measured one by 4 percentage points in the median, but by 19 to 28 in copper, TiN and AuAl₂, and in an earlier test by 38 in VN."}, "notes": ["The spectrum is that of independent particles, without local fields or spin–orbit coupling. The free electrons' damping isn't calculated, but taken as 0.1 eV. The transitions between bands are smeared by 0.1 eV, and their lifetimes, which would smooth peaks and dips, are left out.", "A reflectance is a flat surface's at normal incidence, and the colour is that of its mirror reflection in daylight. They and ε are means over polarisations. The film is free-standing and has that mean ε, and the sunlight is AM1.5G. The sphere is far smaller than the wavelength, and a value for a range is a mean over photon energy. The dip is the lowest clear local minimum from 390 to 750 nm, and its place is only rough."], "caution": "Some of these results are doubtful; see the notes after them.", "values": {"unscreened_plasma_energy_of_free_electrons_eV": null, "polarisation_of_plasmon_and_onset": "none, as they are those of the mean ε", "lowest_plasmon_eV": null, "interband_onset_eV": null, "reflectance_percent": {"450 nm": 38, "550 nm": 33, "633 nm": 29, "650 nm": 28}, "permittivity_at_633_nm": {"ε1": 11, "ε2": 2.8}, "dip_in_reflectance": {"wavelength_nm": 660, "reflectance_percent": 28}, "interband_ε2": {"0.5 eV": 2.2, "0.75 eV": 0.98, "1 eV": 0.65, "1.25 eV": 2.4, "1.5 eV": 12, "2 eV": 2.9, "3 eV": 12, "5 eV": 4.2}, "colour_CIELAB": {"L*": 64, "a*": -1, "b*": -7, "C*": 7}, "sunlight_absorbed_by_an_opaque_piece_percent": 66, "daylight_through_a_10_nm_film_percent": 49, "width_of_hyperbolic_range_eV": 0.0, "absorption_of_a_small_sphere_in_water_um2_per_um3": {"400 to 700 nm": 6.0, "700 to 1350 nm": 2.9}, "mean_interband_ε2_from_800_to_2500_nm": 3.2}, "structure": {"cell": {"a": 3.125, "c": 5.276}, "sites": [["Pt", "2c", 0, 0.5, 0], ["O", "2e", 0, 0, 0.25]], "relaxed_in": "r²SCAN", "starting_structure": "a calculated one from the Materials Project"}, "ground_state": {"method": "r²SCAN", "program": "dft", "energy_above_hull_meV_per_atom": 106, "magnetic_order": "none"}, "notes_on_the_results": {"notes": ["In this method it is a semimetal, whose few free carriers depend on how the Fermi level is smeared. Their plasma energy comes out about 0.9 eV (1.0 across c and 0.6 along c), which is too rough to count as a value, and the plasmon gets none either.", "Up to 8 eV, the mean ε₂ of the transitions between bands has local peaks of 12 at 1.5 eV, 12 at 3.2 eV and 17 at 4.1 eV. It is already over 1 at 0.3 eV, the lowest energy that is looked at, so no onset is given. But it falls under 1 higher up. Counting only energies below 5 eV, it stays there longest from 0.75 eV, and that stretch ends at 1.18 eV.", "At 633 nm, by axis, ε is 6.9 + 3.8i across c and 18 + 0.86i along c. Depending on the polarisation, it reflects 24% across c and 38% along c, a contrast of 14 points.", "Between 0.5 and 5 eV, a small sphere of it in water absorbs with its most prominent peak at 1.69 eV, where its cross-section for each volume is 8.3 μm² per μm³ and ε is 4.1 + 8.6i for the polarisation that absorbs most. By 5 eV that cross-section has risen further, to 91. The sphere's plasmon needs ε₁ near −3.5 and a small ε₂.", "From 4.21 eV to 5.23 eV, ε₁ is negative for one polarisation and positive for another, and that is the widest of several such stretches. But to count as hyperbolic it has to be larger in size than ε₂ in both, and no such range is 0.05 eV wide. Within that stretch it comes nearest at 5.11 eV, where ε is −0.73 + 3.5i across c and 0.83 + 4.1i along c.", "The remaining notes are on the crystal's structure and ground state.", "The ground state's bands, in r²SCAN, touch or overlap only slightly, and that functional can close a real gap.", "Spin–orbit coupling takes the ground state's density of states at the Fermi level from 0.12 to 0.10 per eV per atom."]}, "run_times": {"this_property": ["r²SCAN single point with independent-particle optics (4 atoms, 1,152 k-points, 28 empty bands): 4.8 min on 4 vCPUs (AMD EPYC)."]}}